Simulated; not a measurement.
{"formula": "Ti4CrIr3", "space_group": "P4/mmm", "property": "orbital make-up of the electronic states", "method": {"name": "r²SCAN, with Löwdin's projections of the states", "program": "our DFT code", "known_error": "In our tests on 61 crystals, our DFT code and VASP agreed within 0.05 eV on a centre and 1 point on a share nine times in ten, but another choice of orbitals often changes a share by 10 to 60% of itself, and typically moves a centre by 0.1 eV, or by 0.3 for an early metal's d and 0.7 for a metal's p."}, "notes": ["Our DFT code projects the states on free atoms' orbitals, made orthogonal by Löwdin's method, and our own script averages over energy, so counts and shares are approximate.", "A shell's centre is the mean energy of the middle 80% of its filled states, over all its element's atoms, and its marks are the means around their 10% and 90% points. Its count includes its share of the bonds, so a formally empty shell has one too.", "Energies are from the Fermi level, and states are counted down to −12 eV, or −17 for Ti 3d and Cr 3d. A shell may have gaps between its marks, so its centre is a mean and needn't be a level. Weight in a distant band can pull a mark far out, and the centre too.", "Densities of states are of both spins, and are converged to about 5%, except beside narrow peaks and in dips. Those at the Fermi level are averaged over about 0.1 eV, so beside a steep edge they take in its tail.", "The rest of the states lies in shells that aren't named, such as most elements' outer s, or in no orbital, as between the atoms. Most metals' empty p shells aren't projected on, so their neighbours' counts and shares take in part of that weight.", "These states are calculated without spin–orbit coupling, which would split Ir 5d.", "The remaining notes are on the crystal's structure and ground state.", "r²SCAN puts the magnetic metals Cr, Fe and Co too low in energy beside many of their compounds, so one that has been made can seem unstable, most of all where that element is among its competing phases.", "r²SCAN can give a metal moments that are too large, or that the real one lacks, and can choose the wrong order."], "caution": "The crystal's structure or ground state is in some doubt; see the notes after the results.", "values": {"filled_shells": {"Ti 3d": {"electrons_per_atom": 2.8, "centre_eV": -2.8, "lower_mark_eV": -5.5, "upper_mark_eV": -0.6}, "Cr 3d": {"electrons_per_atom": 5.3, "centre_eV": -1.49, "lower_mark_eV": -3.0, "upper_mark_eV": -0.6}, "Ir 5d": {"electrons_per_atom": 8.0, "centre_eV": -4.04, "lower_mark_eV": -5.7, "upper_mark_eV": -2.2}}, "states_at_the_fermi_level_per_eV_per_atom": 0.79, "mean_states_per_eV_per_atom_in_ranges_from_the_fermi_level": {"−1.5 to 0 eV": 0.68, "−0.3 to 0 eV": 0.6, "0 to 0.3 eV": 1.12, "0 to 1.5 eV": 1.4}, "shares_at_the_fermi_level_percent": {"Ti 3d": 47, "Ir 5d": 35, "Cr 3d": 10, "the rest": 9}, "states_at_the_fermi_level_per_eV_per_atom_of_its_element": {"Ti 3d": 0.74, "Cr 3d": 0.61, "Ir 5d": 0.74}}, "structure": {"cell": {"a": 3.094, "c": 12.198}, "sites": [["Ti", "2g", 0, 0, 0.1168], ["Ti", "2g", 0, 0, 0.3728], ["Cr", "1c", 0.5, 0.5, 0], ["Ir", "1d", 0.5, 0.5, 0.5], ["Ir", "2h", 0.5, 0.5, 0.2507]], "relaxed_in": "r²SCAN", "starting_structure": "a calculated one from the Alexandria database"}, "ground_state": {"method": "r²SCAN", "program": "our DFT code", "energy_above_hull_meV_per_atom": 76, "magnetic_order": "ferrimagnetic", "kind_of_order_is_decided_in_this_method": false}, "notes_on_the_results": {"notes": ["Within 1.5 eV of the Fermi level the density of states, per eV and atom and averaged over about 0.1 eV, is highest (1.77) at +1.15 eV. Within 1.5 eV of the Fermi level it is lowest (0.41) at −0.35 eV.", "The remaining notes are on the crystal's structure and ground state.", "The magnetic order is undecided, since the lowest states are too close to rank with confidence."]}, "run_times": {"this_property": ["Our DFT code, r²SCAN single point with density of states, 2 runs (8 atoms, 2,646-point k-mesh for the density of states, spin-polarised): 39 s (363 k-points) and 49 s (1,445 k-points) on 16 vCPUs (AMD EPYC)."]}}